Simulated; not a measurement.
{"formula": "KAg2MnBr8", "space_group": "P-1", "property": "magnetic ground state among collinear orders", "method": {"name": "r²SCAN+U+rVV10 (U = 1.7 eV on Mn)", "program": "dft", "known_error": "On oxides and halides with a U in our tests, it told rightly whether a magnet has a net moment or is an antiferromagnet in 158 of 184, missed measured ordered moments by 0.3 μB on average, and gave an order to 10 of 11 that really have none. Its competing phases and elements may have used any of our builds. Put on one zero, their energies agreed within 0.13 meV per atom in nine of ten, but about one magnetic run in fifty ended in another state."}, "notes": ["The moments are spins alone, and a site's is that within a sphere whose radius is about 0.4 of its atom's shortest bond.", "A label such as Br3 counts that element's sites, in the structure's order.", "The polarisation is averaged over about 0.1 eV.", "Moments that are too large can reverse the polarisation's sign, as they do in iron."], "caution": "Some of these results are doubtful; see the notes after them.", "structure": {"cell": {"a": 6.194, "b": 6.786, "c": 8.756, "alpha": 88.78, "beta": 94.33, "gamma": 102.84}, "sites": [["K", "1a", 0, 0, 0], ["Ag", "2i", -0.0314, 0.4659, 0.7264], ["Mn", "1b", 0, 0, 0.5], ["Br", "2i", 0.2142, 0.8194, 0.7341], ["Br", "2i", 0.271, 0.8928, 0.3083], ["Br", "2i", 0.2559, 0.3518, 0.5679], ["Br", "2i", 0.2957, 0.4579, 0.0863]], "relaxed_in": "r²SCAN+U+rVV10 (U = 1.7 eV on Mn)", "starting_structure": "a calculated one from the Alexandria database"}, "values": {"magnetic_order": "ferromagnetic", "kind_of_order_is_decided_in_this_method": false, "net_moment_μB_per_formula_unit": 4.48, "magnetisation_T": 0.15, "site_moments_μB": {"Ag": -0.07, "Mn": 4.49, "Br3": -0.03}, "spin_polarisation_at_fermi_level_percent": 10, "list_of_orders": [{"order": "parallel spins", "energy_meV_per_magnetic_atom": 0}, {"order": "spins opposed in all of the Mn–Mn pairs at 6.19 Å, all at 6.79 Å and none at 8.76 Å", "energy_meV_per_magnetic_atom": 3.2}, {"order": "spins opposed in none of the Mn–Mn pairs at 6.19 Å, all at 6.79 Å and all at 8.76 Å", "energy_meV_per_magnetic_atom": 5.5}, {"order": "spins opposed in all of the Mn–Mn pairs at 6.19 Å, none at 6.79 Å and all at 8.76 Å", "energy_meV_per_magnetic_atom": 7.0}]}, "ground_state": {"method": "r²SCAN+U+rVV10", "program": "dft", "energy_above_hull_meV_per_atom": 62}, "notes_on_the_results": {"notes": ["By their coarse meshes of k-points, the list's energies can be several meV off.", "The crystal's relaxation moved far from the starting structure.", "The magnetic order is undecided, since the lowest states are too close to rank with confidence. One of them has opposed spins and no net moment, and the values are for another.", "This is the lowest state found from 18 collinear starts. The list's distances and energies, per Mn, are from rougher runs with fewer k-points, on the structure relaxed from parallel spins. With the full k-points, and relaxed only where that promised a gain, the best other state lies 1.6 meV per Mn higher. The list leaves out further states, from +7.7 up.", "The electrons with a U may settle in several states, and this is the lowest that a search found in this cell.", "The crystal comes out as a metal with its U, which suits insulators: a U favours moments, and an order of charges or orbitals that would open a gap can be missed."]}}